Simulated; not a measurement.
{"formula": "Mn5Ge2", "space_group": "Ibam", "property": "plasma frequency and Fermi velocity", "method": {"name": "r²SCAN", "program": "The DFT code and BoltzTraP2 26.3.1", "known_error": "In our tests on 28 metals, its plasma frequencies missed the measured ones by 13% in the median and were mostly too high, most of all in the magnets Fe and FeSn, at 1.7 and 2.6 times the measured."}, "notes": ["BoltzTraP2 interpolated the bands from 1173 irreducible k-points. The sums over the Fermi surface are at 300 K, without spin–orbit coupling. The plasma frequency is Drude's, unscreened. All electrons are taken to have one mean free path λ, which isn't calculated. Correlations that make electrons heavier are left out.", "These are the figures of the magnetic order that is given, and can change much with that order.", "The remaining notes are on the crystal's structure and ground state.", "r²SCAN can give a metal moments that are too large, or that the real one lacks, and can choose the wrong order.", "r²SCAN's large moments on Mn made several metals' volumes over 5% too large in our tests."], "caution": "The crystal's structure or ground state is in some doubt; see the notes after the results.", "values": {"plasma_frequency_eV": 2.63, "rms_fermi_velocity_1e5_m_per_s": 2.46, "resistivity_times_mean_free_path_1e-16_ohm_m2": 19.5, "lowest_plasma_frequency_eV": 1.96, "highest_plasma_frequency_eV": 3.52, "resistivity_times_mean_free_path_along_best_axis_1e-16_ohm_m2": 12.2, "resistivity_times_mean_free_path_along_worst_axis_1e-16_ohm_m2": 31.6, "spin_polarisation_of_current_percent": -42}, "structure": {"cell": {"a": 6.264, "b": 12.098, "c": 5.38}, "sites": [["Mn", "4a", 0, 0, 0.25], ["Mn", "8g", 0, 0.2313, 0.25], ["Mn", "8j", 0.1833, 0.4038, 0], ["Ge", "8j", 0.2243, 0.6186, 0]], "relaxed_in": "r²SCAN", "starting_structure": "a calculated one from the Materials Project"}, "ground_state": {"method": "r²SCAN", "program": "dft", "energy_above_hull_meV_per_atom": 0, "magnetic_order": "ferrimagnetic"}, "notes_on_the_results": {"notes": ["The plasma frequency is 3.52 eV along c, 2.11 along a and 1.96 along b, with a root mean square of 2.63.", "The resistivity times λ is 12.2 × 10⁻¹⁶ Ω m² along c, 25.1 along a and 31.6 along b, with a harmonic mean of 19.5.", "The mean plasma frequency is 1.41 eV for the majority spin and 2.21 eV for the minority spin, which add in squares. In these sums the two spins have 0.28 and 0.36 states per eV and atom, with root-mean-square velocities of 1.99 and 2.77 × 10⁵ m/s. With one relaxation time, the current's spin polarisation is 42%, in favour of the minority spin.", "The remaining notes are on the crystal's structure and ground state.", "Learned potentials relaxed some other structures of this formula and put them higher, and DFT didn't calculate them, so one may still be lower."]}, "run_times": {"this_property": ["r²SCAN single point with band energies, 9 runs (14 atoms, 432 k-points, spin-polarised): from 31 s (bands at 66 k-points) to 2.7 min (bands at 391 k-points) on 16 vCPUs (AMD EPYC), summing to 14 min.", "BoltzTraP2, band interpolation and Boltzmann transport, 4 runs (14 atoms, 17 bands): from 6 s (66 irreducible k-points) to 12 s (1,173 irreducible k-points) on 4 vCPUs (AMD EPYC), summing to 30 s.", "Together these used 3.7 vCPU-hours."]}}